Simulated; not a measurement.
{"film": "Pt", "face": "Pt(111)", "precursor": "PtF6", "co_reactants": ["Al(CH3)3"], "about": "A calculated cycle of thermal atomic layer deposition (ALD), in growth on one face of the film itself, so it says nothing of nucleation on another material. Its values are calculated, and use a measurement only where they say so. The precursor and the process may never have been tried, and volatility wasn't calculated. * marks an adsorbed species, (g) a gas and (s) a solid. Formulas show which atoms are joined, and no multiple bonds.", "caveat": "In rev-vdW-DF2's tests of this slab with Cl, CO and an adatom, a finer k-mesh than the energies' moved an energy of adsorption by up to 0.02 eV (1.5%), a wider cell (where the site was the same) by 0.03 eV (1.7%), and more held layers by 0.04 eV (2.7%), where the percentages are of those energies' mean size.", "series": ["Thermal ALD on Pt(111) with Al(CH3)3, in which the metal's precursor changes", "Thermal ALD on Pt(111) from PtF6, in which the co-reactant changes", "Thermal ALD from PtF6 and Al(CH3)3, in which the film or its face changes"], "conditions": "PtF6 at 10 Pa for 2 s, then Al(CH3)3 at 100 Pa for 10 s, each followed by 5 s in vacuum. Single Al(CH3)3 units are in equilibrium with larger molecules, which are taken to land as such units with no barrier.", "method": {"slab": "The slab was cut from the crystal at rev-vdW-DF2's lattice (a = 3.954 Å), and is 6.8 Å thick, with its lowest 50% of atoms held.", "dft": "Plane-wave PAW DFT in our DFT code. Each adsorbed fragment and each step was calculated alone on a slab about 11 to 14 Å wide. Learned potentials proposed poses and paths, and rev-vdW-DF2 gave the structures and the adsorbates' harmonic vibrations. r²SCAN+rVV10, optB88-vdW and RPBE are single points on those. optB88-vdW is close kin to rev-vdW-DF2, so their agreement shows little. RPBE has no dispersion, and can leave a molecule unbound on those structures, which acts as a false barrier to its landing, so its kinetics means little for bulky precursors.", "network": "The steps were listed by rule: the loss of each ligand, the scissions of small fragments, chosen transfers of H and of ligands, and the ways to volatile products. A step outside that list may be faster. A metal complex or silane that any of our cycles doses is taken only in the pose in which it lands, even where a step makes it on the face. Some have a form that is lower by 0.2 to about 2 eV, so such a step can be far too slow. No step here joins C* to C2*, which can matter. The co-reactant by itself runs on all this cycle's steps, which depend on the precursor's ligands, so its own deposit, and whether growth counts as self-limited, can differ greatly between cycles on one face.", "rates": "Harmonic transition-state theory, on the adsorbates' own modes less a saddle's lowest, with those under 50 cm⁻¹ raised to that, and ideal gases with their full entropy. There's no tunnelling, and equivalent paths count once. Diffusion and a molecule's landing in its adsorbed state are assumed to have no barrier. An atom joins or leaves a solid, with no barrier, as a bare adatom. On a flat face a lone one usually lies well above the solid, so the last ligand may leave more easily at a real step or island. A metal atom can also do so with one of the face's O, as at a kink, and in a further run with one halogen. Either can give etching, which may or may not be real. Where DFT's layers of a compound film's own elements, or of Al or Zn, gather into islands, atoms also pass straight between those and the solids, which can speed etching as well as growth, though a step's values are a lone adatom's. Other atoms first have to leave theirs.", "simulation": "Our own mean-field rate equations, with 15 sites a nm² and nothing fitted to measurements, ran from the clean face for up to 100 cycles. Residues can go on building up for thousands, so even a growth that isn't marked as still changing may later fall, or stop. By-products never return, one with a metal, Si or B but no C or H leaves no faster than its vapour pressure in that functional allows (where it isn't also a reactant, and the calculated solids and 100 Pa of O2 can make it up; RPBE's is often many powers of ten above the others', and can give false etching), and the face keeps its structure. In a cycle, residues stay on top and block the face, and a solid that their chemical potentials favour is only noted. The precursor was also run by itself, on the steps that all its cycles on this face share, and once more with its metal's carbides, nitrides, oxides and phosphides free to grow and one atomic layer of the film within reach. Any carbon of its own can also become graphite, with no barrier, in a third such run, and in no other. In those three its own O, and its N except on a nitride, are crowded as its other fragments are. No other solid has a surface of its own, so the model can miss the growth of an oxide that ends a real window. The cycles ended sooner only where they repeated exactly, or were very slow to integrate. Any others are marked as still changing if their deposit varied by over 5% plus 0.005 atoms a nm² in the last 30, unless they swing. A swing's mean can depend on the time steps. Bare foreign adatoms that are under 1e-20 a site name no solid, unless the face also holds islands of them, or bare carbon chains.", "crowding": "A fragment's binding weakens as in DFT's layers of it, or of one with the same two or more atoms other than H, and steeply beyond the densest, which a small cell can make too sharp for a large ligand. Any other, and NH3, is raised by the layer's spreading pressure times its van der Waals footprint, and if it's volatile by at most its binding. Any attraction in DFT's layers is left out, unless single atoms gather into islands. A gas with a calculated vapour pressure counts as volatile above 1e-4 Pa, a sharp switch that can itself start or stop the growth. Only this cycle's own layers lend their curves, so another cycle on this face may crowd the same fragment differently. A molecule that may lie on top of the layer takes almost no room, so one that evaporates slowly can pile up past a layer. A metal complex's saddle is raised as its reactants are, and any other by the mean of its two sides. There are no hydrogen bonds between unlike species, so NH3 and H2O are hindered too much. In 5678 of our rev-vdW-DF2 calculations of a fragment or a saddle in a layer of another, made after this rule was chosen, the mean rise was 0.52 eV, and 0.80 eV by this rule, whose mean error was 0.50 eV (77% of the rises' mean size). 40% of those layers were of O, CO, Cl or F, and 75% on pure metals. A full layer can jam, since a step's products need their whole size in it, which can give a false lack of growth. Growth can be very sensitive to those sizes: making one residue 7% smaller cut one cycle's a hundredfold, and giving fragments that differ only in H their own sizes, in place of one, moved some onsets by over 200 K, in several functionals alike. The model also assumes that H crowds only H, that bare metal atoms crowd only each other, that a co-reactant's own O, N, halogen, Si, B, Al or Zn species crowd only each other (but for O beside a halide or oxide precursor), and that all the rest crowd each other. In DFT's layers those groups do crowd each other. The assumption stands in for a real layer's defects and for reactions on top of it, so the groups' amounts can add up to more than a real face holds. One further run has a single group."}, "checks_against_measurements": ["This model missed our pass mark against published processes (70% of each outcome right, and temperatures within 50 K, better than guessing their median and 75% in order). So did an earlier version, whose cases guided its changes. It ran at its own doses, on flat faces, and is fitted to no case, but wasn't built blind to any. Growth counted, self-limited or not, at any temperature that the paper tried, unless one foreign solid stayed favoured. The figures are rev-vdW-DF2's. Its new cases are too few for a pass. Of 6 processes that grew the metal, it grew it in 3, but all of those are just old cases with one more dose. In 6 that grew an oxide or a nitride, it grew no metal, but nothing else either. For 7 precursors, its temperatures of decomposition were a mean 219 K from the published ones (42% of the absolute temperature; +162 K with its sign), or 120 K (23%; +40 K) if their carbon can become graphite, against 85 K for guessing their median. Many of the published ones are only upper bounds, and one is disputed. On the old cases, which are no test of the changes, it grew the metal in 19 of the 24 that did (RPBE in 4, and rev-vdW-DF2 in 2 if every adsorbate crowds every other), and wrongly in 3 of the 11 that didn't. It was off by 78 K (16%; +58 K) in 18 lowest reported temperatures of growth, against 47 K for guessing, and by 267 K (50%; +255 K) in 8 of decomposition, or 126 K (24%; +37 K) with graphite, against 86 K. Temperatures outside 50 to 650 °C count as those ends, and without graphite 9 of the 15 precursors didn't decompose below 650 °C. Most of the processes that grew the metal burn the ligands of Ru, Rh or Ir, and none confirms the model's growth from a chloride, or of a silicide or an aluminide.", "The model also missed our pass mark on published processes for Co, Cu, Ni, Pt, W and four nitrides, with no silicide or aluminide among them. They were listed beforehand, but the model was then changed after runs on closely related cycles, and a few weren't calculated. In rev-vdW-DF2 it grew the metal in 13 of 15 that did (7 if every adsorbate crowds every other, and 4 in RPBE), though two of those were only a Cu precursor's own decomposition. The count stayed at 13 until more of nitrogen's steps were added, which made it 14, but that came after these results had been seen, so the gain is no test. It grew the metal in just 2 of 12 more that had been set aside as poorer tests. It grew a conducting nitride in 2 of 10 that did, and only from 450 °C. Of 28 that gave an oxide, another nitride or nothing, it wrongly grew the conductor in 11 (4 with that crowding), and nothing in 14. With O₂ or O₃ as the only co-reactant, all 12 processes of Co, Cu, Ni and W really gave oxides, but it gave the metal in 7. It was off by a mean 122 K (23% of the absolute temperature; +89 K with its sign) in 11 lowest reported temperatures of growth, most of all on the nitrides, against 79 K for guessing their median. In 11 temperatures of decomposition, many only bounds and none on Cu or Ni, it was off by 264 K (51%; +264 K), or 135 K (26%; +84 K) with graphite, against 66 K. Those figures count as 650 °C the 2 that didn't grow below that, and the 7 that didn't decompose (1 with graphite).", "Against the tabulated enthalpies of 26 whole reactions of 12 precursors (halides, carbonyls and RuO₄), for each molecule of precursor, the mean absolute error was 1.57 eV (47% of the mean size) in rev-vdW-DF2, 1.59 (47%) in r²SCAN+rVV10, 1.94 (57%) in optB88-vdW and 1.76 (52%) in RPBE. Every one was too far uphill in every method, so the methods' spread doesn't show this error. VASP repeated three of them in all but RPBE, and was a further 0.05 to 0.36 eV uphill (2% to 13% of the error). In rev-vdW-DF2, 93 differences between them of over 0.3 eV (5.1 on average) were 15% off, and 95% had the right sign. So rev-vdW-DF2 missed our pass mark (0.5 eV and 15%). For 3 that burn two precursors' ligands, the mean absolute error was 5.53 eV (8.9% of the mean size) in rev-vdW-DF2, 4.46 (7.1%) in r²SCAN+rVV10, 5.67 (9.1%) in optB88-vdW and 4.88 (7.8%) in RPBE. So rev-vdW-DF2 missed our pass mark (the same).", "Against 15 barriers of small molecules on Ru, Rh, Ir and NiAl, derived from measurements (three are those of functionals that match molecular beams, one of them RPBE), the mean absolute error was 0.41 eV (46% of the mean size) in rev-vdW-DF2, 0.50 (55%) in r²SCAN+rVV10, 0.35 (39%) in optB88-vdW and 0.16 (18%) in RPBE. On average rev-vdW-DF2 put the 7 from the gas 0.56 eV (77%) too low, the 5 splittings on the surface 0.29 eV (31%) too low and the 3 recombinations 0.28 eV (22%) too high. In rev-vdW-DF2, 29 differences between them of over 0.2 eV (0.87 on average) were 58% off, and 86% had the right sign. So rev-vdW-DF2 missed our pass mark (0.2 eV and 25%, with differences under 50% off and 85% right in sign). RPBE met it. Trends between faces are barely tested. No measured case had a halogen, a precursor or a large ligand, or was on Mo or a silicide.", "Against 9 binding energies of H, O and small molecules on Ru, Rh and Ir, derived from measurements, the mean absolute error was 0.33 eV (29% of the mean size) in rev-vdW-DF2, 0.49 (43%) in r²SCAN+rVV10, 0.33 (29%) in optB88-vdW and 0.29 (25%) in RPBE. In rev-vdW-DF2, all of them were too strong. RPBE's error is mostly that of NH₃ and two alkanes, which it binds too weakly or not at all. In rev-vdW-DF2, 7 differences between them of over 0.2 eV (0.61 on average) were 25% off, and 100% had the right sign. So rev-vdW-DF2 missed our pass mark (0.2 eV and 25%, with differences under 50% off and 85% right in sign). Trends between faces are barely tested. No measured case had a halogen, a precursor or a large ligand, or was on Mo or a compound."], "this_network": {"fragments": 40, "steps": {"with a saddle": 48, "with no saddle on their lowest proposed path": 4, "with an estimated top": 6, "dropped, since a fragment of theirs falls apart by itself": 2, "left out for want of a value": 1}, "layers": 10, "left_out": ["Pt(CH3)F5* → PtF5* + CH3*"]}, "how_steps_are_given": "Each functional's list is the reaction energy and the barrier (electronic, in eV), and log10 of the rate constant per second at 200, 300 and 400 °C. All are for the bare face, and count from reactants that lie apart, so crowding changes them. A rate is the constant times each reactant's coverage, and a landing's is for one site at its dose's pressure. The bonds and the prefactor are rev-vdW-DF2's, and the prefactor goes with the electronic barrier at 300 °C. The lists of fastest steps rank only scissions, chosen transfers and desorption, and not additions or most other reverse steps, which may be faster.", "cycle": {"simulation": "rev-vdW-DF2's at 400 °C", "outcome": "etching, with solid C favoured; the co-reactant by itself, from the clean face, goes on depositing its own metal", "route": "A closed route for one unit of film, which doesn't run at any useful rate. It's pieced together from the commonest steps in any of that simulation's cycles, with a preference for taking up a co-reactant and for ordinary by-products.", "net": {"reaction": "PtF6(g) + 2 Al(CH3)3(g) → Pt(s) + 2 AlF3(g) + 3/2 C2H4(g) + 3 CH4(g)", "electronic energy, and free energy at 200, 300 and 400 °C with each gas at 1 bar, in eV": {"rev-vdW-DF2": [-16.51, -18.23, -18.59, -18.93], "r²SCAN+rVV10": [-16.79, -18.52, -18.87, -19.22], "optB88-vdW": [-16.57, -18.29, -18.64, -18.99], "RPBE": [-16.17, -17.89, -18.25, -18.59]}, "agreement": "The functionals agree on the sign at 300 °C, where they differ by up to 0.62 eV, or 3% of its mean size.", "by_other_methods": {"about": "Enthalpy at 298 K, partly from measurement. The gases and the solid's free atoms are in each method, in Gaussians, with rev-vdW-DF2's vibrations. The atoms condense by their elements' measured enthalpies of sublimation (CRC Handbook, 2000), and a compound forms from its elements in rev-vdW-DF2. It has no spin–orbit coupling, whose lowering of a heavy atom would put deposition further downhill. No rate or simulation uses it. Against the tabulated enthalpies of 12 reductions of gaseous halides and oxides by H₂, the mean absolute error was 0.46 eV (20% of the mean size) in ωB97M-V, 0.55 (23%) in ωB97M(2) and 0.35 (15%) in CCSD(T). So ωB97M-V missed our pass mark (0.5 eV and 15%). On the 26 reactions by which the slabs' methods were checked, the mean absolute error was 0.72 eV (21% of the mean size) in ωB97M-V, 0.85 (25%) in ωB97M(2) and 0.32 (9.4%) in CCSD(T). On the 3 that burn ligands, the mean absolute error was 1.68 eV (2.7% of the mean size) in ωB97M-V, 1.68 (2.7%) in ωB97M(2) and 0.32 (2.1%) in CCSD(T) (on the 1 that gave a value). No scored case had Rh or Ir.", "enthalpy_at_25_°C_eV": {"CCSD(T)": -19.74, "ωB97M-V": -19.02, "ωB97M(2)": -18.59}}}, "doses": [{"dose": "PtF6", "sum": "PtF6(g) + 2 Al* → Pt(s) + 2 AlF3(g)", "steps": [{"step": "PtF6(g) → PtF6*", "rev-vdW-DF2": [-3.24, 0.0, 3.7, 3.6, 3.6], "r²SCAN+rVV10": [-4.02, 0.0, 3.7, 3.6, 3.6], "optB88-vdW": [-3.43, 0.0, 3.7, 3.6, 3.6], "RPBE": [-2.19, 0.0, 3.7, 3.6, 3.6]}, {"step": "PtF6* + Al* → PtF5* + AlF*", "times": "2", "note": "Its lowest proposed path had no saddle. Any further barrier is the height of a pose on that path over the lowest one.", "rev-vdW-DF2": [-3.09, 0.0, 13.0, 13.1, 13.1], "r²SCAN+rVV10": [-3.24, 0.0, 13.0, 13.1, 13.1], "optB88-vdW": [-3.11, 0.0, 13.0, 13.1, 13.1], "RPBE": [-3.02, 0.0, 13.0, 13.1, 13.1], "log10_prefactor": 13.1}, {"step": "PtF5* → PtF4* + F*", "rev-vdW-DF2": [-0.47, 0.52, 7.6, 8.5, 9.2], "r²SCAN+rVV10": [-0.53, 0.6, 6.8, 7.9, 8.6], "optB88-vdW": [-0.47, 0.52, 7.6, 8.6, 9.2], "RPBE": [-0.43, 0.59, 6.8, 7.9, 8.7], "bonds_at_the_saddle": "Pt–F 2.41 Å", "log10_prefactor": 13.1}, {"step": "PtF4* → PtF3* + F*", "rev-vdW-DF2": [-0.02, 0.63, 6.2, 7.3, 8.2], "r²SCAN+rVV10": [0.02, 0.65, 6.0, 7.2, 8.0], "optB88-vdW": [0.05, 0.69, 5.6, 6.9, 7.8], "RPBE": [-0.09, 0.68, 5.6, 6.9, 7.8], "bonds_at_the_saddle": "Pt–F 2.40 Å", "log10_prefactor": 12.9}, {"step": "PtF3* → PtF2* + F*", "rev-vdW-DF2": [0.32, 0.92, 3.0, 4.7, 5.9], "r²SCAN+rVV10": [0.26, 0.87, 3.6, 5.2, 6.3], "optB88-vdW": [0.32, 0.91, 3.2, 4.8, 6.0], "RPBE": [0.42, 1.13, 0.8, 2.9, 4.3], "bonds_at_the_saddle": "Pt–F 2.33 Å", "log10_prefactor": 12.8}, {"step": "PtF2* → PtF* + F*", "rev-vdW-DF2": [-0.01, 0.28, 10.3, 10.8, 11.2], "r²SCAN+rVV10": [0.13, 0.45, 8.5, 9.3, 9.9], "optB88-vdW": [0.04, 0.3, 10.1, 10.7, 11.1], "RPBE": [-0.24, 0.06, 12.6, 12.7, 12.8], "bonds_at_the_saddle": "Pt–F 2.04 Å", "log10_prefactor": 13.3}, {"step": "PtF* → Pt* + F*", "rev-vdW-DF2": [0.92, 1.09, 0.8, 2.8, 4.2], "r²SCAN+rVV10": [0.82, 0.95, 2.2, 4.0, 5.2], "optB88-vdW": [0.91, 1.08, 0.9, 2.9, 4.3], "RPBE": [1.07, 1.33, -1.8, 0.7, 2.4], "bonds_at_the_saddle": "Pt–F 4.72 Å", "log10_prefactor": 12.4}, {"step": "PtF5* + F* → PtF6*", "rev-vdW-DF2": [0.27, 1.16, 0.1, 2.3, 3.8], "r²SCAN+rVV10": [0.34, 1.28, -1.1, 1.3, 3.0], "optB88-vdW": [0.25, 1.13, 0.5, 2.6, 4.1], "RPBE": [0.0, 0.94, 2.6, 4.3, 5.5], "bonds_at_the_saddle": "Pt–F 2.61 Å", "log10_prefactor": 12.5}, {"step": "AlF* + F* → AlF2*", "times": "2", "rev-vdW-DF2": [-1.44, 0.19, 10.5, 10.9, 11.1], "r²SCAN+rVV10": [-1.4, 0.16, 10.9, 11.1, 11.3], "optB88-vdW": [-1.51, 0.19, 10.5, 10.9, 11.1], "RPBE": [-1.51, 0.27, 9.6, 10.1, 10.5], "bonds_at_the_saddle": "Al–F 4.25 Å", "log10_prefactor": 12.5}, {"step": "AlF2* + F* → AlF3*", "times": "2", "rev-vdW-DF2": [-1.16, 0.06, 11.8, 11.9, 12.0], "r²SCAN+rVV10": [-1.18, 0.07, 11.7, 11.9, 12.0], "optB88-vdW": [-1.22, 0.05, 11.9, 12.0, 12.1], "RPBE": [-1.11, 0.09, 11.4, 11.6, 11.7], "bonds_at_the_saddle": "Al–F 3.05 Å", "log10_prefactor": 12.4}, {"step": "AlF3* → AlF3(g)", "times": "2", "rev-vdW-DF2": [1.0, 1.0, 5.7, 7.3, 8.5], "r²SCAN+rVV10": [1.37, 1.37, 1.7, 4.1, 5.7], "optB88-vdW": [1.07, 1.07, 4.9, 6.7, 7.9], "RPBE": [0.34, 0.34, 12.7, 13.1, 13.1], "log10_prefactor": 16.1}, {"step": "Pt* → Pt(s)", "reaction_energy_eV": {"rev-vdW-DF2": -1.16, "r²SCAN+rVV10": -1.13, "optB88-vdW": -1.11, "RPBE": -1.03}}]}, {"dose": "Al(CH3)3", "sum": "2 Al(CH3)3(g) → 2 Al* + 3/2 C2H4(g) + 3 CH4(g)", "steps": [{"step": "Al(CH3)3(g) → Al(CH3)3*", "times": "2", "rev-vdW-DF2": [-2.73, 0.0, 5.0, 4.9, 4.9], "r²SCAN+rVV10": [-3.23, 0.0, 5.0, 4.9, 4.9], "optB88-vdW": [-2.68, 0.0, 5.0, 4.9, 4.9], "RPBE": [-1.35, 0.0, 5.0, 4.9, 4.9]}, {"step": "Al(CH3)3* → Al(CH3)* + 2 CH3*", "times": "2", "note": "In DFT further bonds parted beyond its top. No minimum was found for Al(CH3)2*, whose pieces stand for it.", "rev-vdW-DF2": [-0.91, 0.05, 12.0, 12.1, 12.2], "r²SCAN+rVV10": [-0.88, 0.07, 11.9, 12.0, 12.1], "optB88-vdW": [-0.94, 0.04, 12.1, 12.2, 12.3], "RPBE": [-1.05, 0.05, 12.1, 12.2, 12.2], "bonds_at_the_saddle": "Al–C 2.92 Å", "log10_prefactor": 12.6}, {"step": "Al(CH3)* → Al* + CH3*", "times": "2", "rev-vdW-DF2": [0.55, 1.13, 0.0, 2.0, 3.5], "r²SCAN+rVV10": [0.56, 1.14, -0.1, 2.0, 3.4], "optB88-vdW": [0.58, 1.19, -0.7, 1.5, 3.0], "RPBE": [0.92, 1.48, -3.8, -1.0, 0.9], "bonds_at_the_saddle": "Al–C 2.56 Å", "log10_prefactor": 12.0}, {"step": "CH3* → CH2* + H*", "times": "3", "rev-vdW-DF2": [0.09, 0.7, 5.6, 6.7, 7.5], "r²SCAN+rVV10": [-0.02, 0.63, 6.4, 7.3, 8.0], "optB88-vdW": [0.22, 0.83, 4.2, 5.6, 6.5], "RPBE": [0.28, 0.88, 3.7, 5.2, 6.2], "bonds_at_the_saddle": "C–H 1.54 Å", "log10_prefactor": 12.9}, {"step": "CH2* → CH* + H*", "times": "3", "rev-vdW-DF2": [-0.62, 0.18, 12.1, 12.3, 12.4], "r²SCAN+rVV10": [-0.77, 0.08, 13.0, 13.1, 13.1], "optB88-vdW": [-0.5, 0.28, 11.0, 11.3, 11.6], "RPBE": [-0.52, 0.27, 11.2, 11.5, 11.7], "bonds_at_the_saddle": "C–H 1.35 Å", "log10_prefactor": 13.9}, {"step": "CH3* + H* → CH4*", "times": "3", "rev-vdW-DF2": [0.12, 0.78, 4.8, 6.3, 7.3], "r²SCAN+rVV10": [0.29, 0.86, 3.9, 5.6, 6.8], "optB88-vdW": [0.03, 0.81, 4.5, 6.1, 7.2], "RPBE": [-0.21, 0.77, 4.9, 6.4, 7.5], "bonds_at_the_saddle": "C–H 1.48 Å", "log10_prefactor": 13.2}, {"step": "CH4* → CH4(g)", "times": "3", "rev-vdW-DF2": [0.15, 0.15, 11.4, 11.5, 11.6], "r²SCAN+rVV10": [0.21, 0.21, 10.8, 11.0, 11.1], "optB88-vdW": [0.19, 0.19, 11.0, 11.1, 11.2], "RPBE": [-0.11, 0.0, 13.0, 13.1, 13.1], "log10_prefactor": 12.9}, {"step": "2 CH* → C2H2*", "times": "3/2", "note": "Its lowest proposed path had no saddle. Any further barrier is the height of a pose on that path over the lowest one.", "rev-vdW-DF2": [0.65, 1.58, -3.9, -0.9, 1.2], "r²SCAN+rVV10": [0.79, 1.68, -5.0, -1.8, 0.4], "optB88-vdW": [0.61, 1.58, -3.9, -0.9, 1.2], "RPBE": [0.66, 1.61, -4.2, -1.2, 0.9], "log10_prefactor": 13.0}, {"step": "C2H2* + H* → CH2CH*", "times": "3/2", "rev-vdW-DF2": [0.02, 0.79, 4.2, 5.7, 6.8], "r²SCAN+rVV10": [0.15, 0.85, 3.6, 5.2, 6.4], "optB88-vdW": [-0.09, 0.79, 4.2, 5.7, 6.8], "RPBE": [-0.11, 0.78, 4.3, 5.8, 6.9], "bonds_at_the_saddle": "C–H 1.45 Å", "log10_prefactor": 12.7}, {"step": "CH2CH* + H* → C2H4*", "times": "3/2", "rev-vdW-DF2": [-0.05, 0.66, 5.5, 6.9, 7.8], "r²SCAN+rVV10": [0.07, 0.7, 5.1, 6.5, 7.5], "optB88-vdW": [-0.18, 0.66, 5.6, 6.9, 7.8], "RPBE": [-0.21, 0.66, 5.5, 6.9, 7.8], "bonds_at_the_saddle": "C–H 1.53 Å", "log10_prefactor": 12.6}, {"step": "C2H4* → C2H4(g)", "times": "3/2", "rev-vdW-DF2": [1.49, 1.49, 1.7, 4.3, 6.1], "r²SCAN+rVV10": [1.76, 1.76, -1.2, 1.9, 4.1], "optB88-vdW": [1.46, 1.46, 2.1, 4.6, 6.4], "RPBE": [0.72, 0.72, 10.0, 11.2, 12.0], "log10_prefactor": 17.5}]}]}, "competing_reactions": {"fastest_steps_of_each_reactant_and_ligand": {"PtF6*": [{"step": "PtF6* + Al* → PtF5* + AlF*", "values": "as above"}, {"step": "PtF6* + Al(CH3)3* → Al(CH3)3F* + PtF5*", "note": "Its top isn't a converged saddle, but is held where a learned potential's was.", "rev-vdW-DF2": [-1.95, 0.0, 13.0, 13.1, 13.1], "r²SCAN+rVV10": [-2.16, 0.0, 12.7, 12.6, 12.6], "optB88-vdW": [-1.92, 0.0, 13.0, 13.1, 13.1], "RPBE": [-1.44, 0.0, 12.6, 12.6, 12.5], "log10_prefactor": 13.1}, {"step": "PtF6* + Al(CH3)* + CH3* → PtF5* + Al(CH3)2F*", "note": "Its top isn't a converged saddle, but is held where a learned potential's was. No minimum was found for Al(CH3)2*, whose pieces stand for it.", "rev-vdW-DF2": [-1.69, 0.0, 12.3, 12.2, 12.1], "r²SCAN+rVV10": [-1.88, 0.0, 12.4, 12.3, 12.2], "optB88-vdW": [-1.65, 0.0, 12.8, 12.6, 12.4], "RPBE": [-1.14, 0.18, 9.8, 10.1, 10.3], "log10_prefactor": 12.2}, {"step": "PtF6* → PtF6(g)", "rev-vdW-DF2": [3.24, 3.24, -16.8, -11.0, -6.9], "r²SCAN+rVV10": [4.02, 4.02, -25.1, -17.8, -12.7], "optB88-vdW": [3.43, 3.43, -18.8, -12.6, -8.3], "RPBE": [2.19, 2.19, -5.6, -1.7, 1.0], "log10_prefactor": 17.5}], "Al(CH3)3*": [{"step": "PtF6* + Al(CH3)3* → Al(CH3)3F* + PtF5*", "values": "as above"}, {"step": "Al(CH3)3* → Al(CH3)* + 2 CH3*", "values": "as above"}, {"step": "Al(CH3)3* → Al(CH3)3(g)", "rev-vdW-DF2": [2.73, 2.73, -9.2, -4.4, -1.0], "r²SCAN+rVV10": [3.23, 3.23, -14.6, -8.8, -4.8], "optB88-vdW": [2.68, 2.68, -8.7, -3.9, -0.6], "RPBE": [1.35, 1.35, 5.5, 7.7, 9.3], "log10_prefactor": 19.6}], "CH3*": [{"step": "CH3* → CH2* + H*", "values": "as above"}, {"step": "CH3* → CH3(g)", "rev-vdW-DF2": [2.28, 2.28, -7.2, -3.2, -0.5], "r²SCAN+rVV10": [2.24, 2.24, -6.8, -2.9, -0.2], "optB88-vdW": [2.25, 2.25, -6.9, -3.0, -0.3], "RPBE": [1.75, 1.75, -1.6, 1.4, 3.5], "log10_prefactor": 16.8}]}, "the_precursor_alone": {"about": "One dose and purge of the precursor on the clean face at 400 °C, in rev-vdW-DF2's simulation.", "gases_given_off_less_taken_up_per_nm2": {"PtF6(g)": -9.5, "PtF4(g)": 8.7, "PtF5(g)": 1.8, "F2(g)": 0.99, "F(g)": 0.069}, "left_on_each_nm2": {"PtF3*": 2.5, "F*": 1.5, "PtF4*": 0.61, "PtF*": 0.083}, "doubt": "For its gases to leave at 400 °C, the model's crowding has to weaken their binding: F2's by at least 1.7 eV. On a real face they may stay, or react in another way.", "one_of_its_routes": "1/4 Pt(s) + PtF6(g) → PtF5(g) + 1/4 PtF4(g)", "steps": [{"step": "PtF6(g) → PtF6*", "values": "as above"}, {"step": "PtF6* → PtF5* + F*", "rev-vdW-DF2": [-0.27, 0.89, 3.9, 5.5, 6.7], "r²SCAN+rVV10": [-0.34, 0.94, 3.4, 5.1, 6.4], "optB88-vdW": [-0.25, 0.87, 4.1, 5.7, 6.9], "RPBE": [0.0, 0.94, 3.4, 5.1, 6.4], "bonds_at_the_saddle": "Pt–F 2.61 Å", "log10_prefactor": 13.4}, {"step": "PtF5* → PtF5(g)", "rev-vdW-DF2": [3.57, 3.57, -19.2, -12.8, -8.3], "r²SCAN+rVV10": [4.24, 4.24, -26.5, -18.8, -13.4], "optB88-vdW": [3.69, 3.69, -20.6, -13.9, -9.3], "RPBE": [2.23, 2.23, -5.0, -1.1, 1.7], "log10_prefactor": 18.6}, {"step": "Pt(s) → Pt*", "times": "1/4", "reaction_energy_eV": {"rev-vdW-DF2": 1.16, "r²SCAN+rVV10": 1.13, "optB88-vdW": 1.11, "RPBE": 1.03}}, {"step": "Pt* + F* → PtF*", "times": "1/4", "rev-vdW-DF2": [-0.92, 0.17, 10.7, 11.0, 11.2], "r²SCAN+rVV10": [-0.82, 0.13, 11.1, 11.4, 11.5], "optB88-vdW": [-0.91, 0.17, 10.7, 11.0, 11.2], "RPBE": [-1.07, 0.26, 9.8, 10.3, 10.6], "bonds_at_the_saddle": "Pt–F 4.72 Å", "log10_prefactor": 12.5}, {"step": "PtF* + F* → PtF2*", "times": "1/4", "rev-vdW-DF2": [0.01, 0.29, 9.1, 9.6, 10.0], "r²SCAN+rVV10": [-0.13, 0.33, 8.7, 9.3, 9.7], "optB88-vdW": [-0.04, 0.26, 9.4, 9.9, 10.2], "RPBE": [0.24, 0.31, 8.9, 9.5, 9.9], "bonds_at_the_saddle": "Pt–F 2.04 Å", "log10_prefactor": 12.2}, {"step": "PtF2* + F* → PtF3*", "times": "1/4", "rev-vdW-DF2": [-0.32, 0.6, 6.1, 7.2, 8.0], "r²SCAN+rVV10": [-0.26, 0.61, 6.0, 7.1, 7.9], "optB88-vdW": [-0.32, 0.59, 6.2, 7.3, 8.0], "RPBE": [-0.42, 0.71, 4.9, 6.2, 7.2], "bonds_at_the_saddle": "Pt–F 2.33 Å", "log10_prefactor": 12.5}, {"step": "PtF3* + F* → PtF4*", "times": "1/4", "rev-vdW-DF2": [0.02, 0.65, 5.4, 6.6, 7.4], "r²SCAN+rVV10": [-0.02, 0.63, 5.6, 6.8, 7.6], "optB88-vdW": [-0.05, 0.64, 5.6, 6.7, 7.6], "RPBE": [0.09, 0.77, 4.1, 5.5, 6.6], "bonds_at_the_saddle": "Pt–F 2.40 Å", "log10_prefactor": 12.3}, {"step": "PtF4* → PtF4(g)", "times": "1/4", "rev-vdW-DF2": [2.74, 2.74, -11.7, -6.8, -3.4], "r²SCAN+rVV10": [3.36, 3.36, -18.2, -12.2, -7.9], "optB88-vdW": [2.87, 2.87, -13.0, -7.9, -4.3], "RPBE": [1.48, 1.48, 1.7, 4.3, 6.1], "log10_prefactor": 17.3}]}, "by_thermodynamics": {"about": "Each reactant's most favourable overall reaction by itself or with the film, whatever its rate, among the calculated solids and this network's gases, by rev-vdW-DF2's free energy at 300 °C.", "PtF6": {"reaction": "1/2 Pt(s) + PtF6(g) → 3/2 PtF4(s)", "electronic energy, and free energy at 200, 300 and 400 °C with each gas at 1 bar, in eV": {"rev-vdW-DF2": [-2.08, -0.97, -0.75, -0.54], "r²SCAN+rVV10": [-2.85, -1.74, -1.52, -1.31], "optB88-vdW": [-2.51, -1.4, -1.18, -0.97], "RPBE": [-0.98, 0.13, 0.35, 0.56]}, "agreement": "The functionals disagree on the sign at 300 °C, where they differ by up to 1.87 eV, or 197% of its mean size."}, "Al(CH3)3": {"reaction": "3 Pt(s) + Al(CH3)3(g) → Pt3Al(s) + 3/4 C(s) + 9/4 CH4(g)", "electronic energy, and free energy at 200, 300 and 400 °C with each gas at 1 bar, in eV": {"rev-vdW-DF2": [-4.06, -4.38, -4.45, -4.52], "r²SCAN+rVV10": [-4.21, -4.54, -4.61, -4.67], "optB88-vdW": [-3.91, -4.24, -4.31, -4.37], "RPBE": [-3.9, -4.23, -4.3, -4.36]}, "agreement": "The functionals agree on the sign at 300 °C, where they differ by up to 0.31 eV, or 7% of its mean size."}}, "decomposition_in_the_gas": {"method": "Single points in Gaussian bases in our DFT code, on PBE0-D3(BJ) structures, for the single steps that a search with the learned potential OrbMol-v2 found likeliest. Saddles have transition-state theory's rates, and bonds that break without one a ceiling, from rejoining at every collision. The rates are for 10 Pa of the vapour in 100 Pa of N2, and are forward ones alone, so less is lost where the products rejoin. Surfaces, chains and routes of several steps aren't counted, and can be far faster. Against 5 measured rates of silanes' and aluminium alkyls' eliminations at high pressure, the rates were off by a mean factor of 18.1 in ωB97M-V, 19.8 in PBE0-D3(BJ) and 86.0 in r²SCAN-D4. As free-energy barriers, in ωB97M-V, 8 differences between them of over 0.2 eV (0.68 on average) were 29% off, and 100% had the right sign. So ωB97M-V missed our pass mark (tenfold, with differences under 50% off and 85% right in sign). No transition metal's rate was checked, nor the slowing at low pressure. These rates aren't in the simulation.", "PtF6": {"fastest_at_400_°C": "PtF6 → PtF5 + F", "log10 of a ceiling on the calculated channels' forward rate per second at 200, 300 and 400 °C": {"ωB97M-V": [-3.0, -0.1, 1.7], "PBE0-D3(BJ)": [-5.3, -1.9, 0.3], "r²SCAN-D4": [-11.3, -6.4, -3.2], "ωB97M(2)": [-4.5, -1.3, 0.8], "CCSD(T)": [-3.0, -0.2, 1.7]}}, "Al(CH3)3": {"fastest_at_400_°C": "Al(CH3)3 → Al(CH3)2 + CH3", "log10 of a ceiling on the calculated channels' forward rate per second at 200, 300 and 400 °C": {"ωB97M-V": [-21.6, -14.8, -9.9], "PBE0-D3(BJ)": [-18.9, -12.6, -8.1], "r²SCAN-D4": [-17.6, -11.4, -7.1], "ωB97M(2)": [-21.1, -14.3, -9.6], "CCSD(T)": [-20.3, -13.7, -9.0]}}}}, "simulated_growth": {"about": "Simulated every 25 °C. Growth is the metal's atoms a nm² in the last cycle, and counts from 0.15. It's unlimited, as in chemical vapour deposition, if it's over 30 or if a dose of the precursor by itself still deposits over a quarter as much after 200 to 1,900 s of it, on the shared steps, which lack any traps or routes that this cycle's add. That deposit may then still be changing, by tenfold or more. What one reactant deposits otherwise is named at about that share, and etching is a net loss of the metal. Such rates assume an endless supply of gas. Self-limited growth needn't be saturated, since the cycle may clear the residues that stop a reactant by itself. A window is where growth is self-limited, the metal's share of the deposit is within 9 at.% of the film's, the precursor doesn't go on depositing with its residues, and no foreign solid is named. One is named only if it's favoured at the end of every dose (in unlimited growth, of the precursor's), among the elements and the incomplete set of compounds, nearly all binary, that were calculated. The face also has to hold over one atom a nm² of each of its foreign elements, even if only in whole ligands, so a solid may be favoured within a window too. Of several, the one that gains most for each of its atoms is named, though another may be more stable. Where the cycles swing, and no solid passes that test in all of them, one that passes it in over half of them is named. All four functionals put every checked deposition from a halide, a carbonyl or RuO4 too far uphill, by about half of its enthalpy's mean size, so a lack of growth, or etching, may be false even where they agree.", "doubt": "AlF or AlF3 or PtF4 leaves as fast as its vapour pressure in the model allows at 50 to 75 and 325 to 475 °C in rev-vdW-DF2; 175 and 425 to 650 °C in r²SCAN+rVV10; 100 to 125, 250, 325 to 375 and 425 to 550 °C in optB88-vdW; 150 to 200 °C in RPBE. That rate is an upper bound, and the pressure can be several powers of ten off, so any etching, onset or end of growth there is unsure. At 325 °C in rev-vdW-DF2 the cycles don't settle, but swing, and their mean is given. Such swings need the model's uniform layer, and may not be real. Near or below the simulated amounts of AlF* and CHC*, DFT's layers rebuild the face or react, so their saturation is unsure, and a real face may go on reacting.", "rev-vdW-DF2": {"outcomes": {"50 °C": "no growth of Pt, with solid C favoured", "75 to 150 °C": "no growth of Pt, with solid AlF3 favoured", "175 to 250 °C": "no growth of Pt, with solid AlF3 favoured; the co-reactant by itself, from the clean face, goes on depositing its own metal", "275 to 300 °C": "no growth of Pt, with solid C favoured; the co-reactant by itself, from the clean face, goes on depositing its own metal", "325 to 425 °C": "etching, with solid C favoured; the co-reactant by itself, from the clean face, goes on depositing its own metal", "450 to 500 °C": "the cycles deposit an excess of the co-reactant's metal, off the film's composition, with solid C favoured; the co-reactant by itself, from the clean face, goes on depositing its own metal", "525 to 650 °C": "etching, with solid C favoured; the co-reactant by itself, from the clean face, goes on depositing its own metal"}, "°C": [100, 150, 200, 250, 300, 350, 400], "Pt in a cycle": [0, 0, 0, 0, 0, -1.2, -2.4], "Al in a cycle": [0, 0, 0, 0, 0, 0, 5.6], "Pt from the precursor alone": [0, 0, 0, 0, 0, -4.3, -4.1], "atoms from Al(CH3)3 alone, in one dose after a long exposure of the clean face": [0, 0.041, 0.55, 1.3, 3.3, 9.3, 24], "earlier_cycles_that_did_grow_where_the_last_doesn't,_if_ten_or_more": {"75 °C": 16}, "where_the_layer_swings_from_cycle_to_cycle_so_that_the_last_ones'_mean_is_given": "325 to 350 °C", "at_300_°C_where_the_cycles_give_no_growth": {"left_on_each_nm2": {"C2*": 5.0, "AlF3*": 4.7, "F*": 4.1}}}, "r²SCAN+rVV10": {"outcomes": {"50 °C": "no growth of Pt, with solid Pt3Al favoured", "75 °C": "no growth of Pt, with solid AlF3 favoured", "100 to 125 °C": "no growth of Pt, with solid C favoured", "150 to 175 °C": "no growth of Pt, with solid AlF3 favoured", "200 to 350 °C": "no growth of Pt, with solid AlF3 favoured; the co-reactant by itself, from the clean face, goes on depositing its own metal", "375 to 425 °C": "etching, with solid AlF3 favoured; the co-reactant by itself, from the clean face, goes on depositing its own metal", "450 to 650 °C": "etching, with solid C favoured; the co-reactant by itself, from the clean face, goes on depositing its own metal"}, "°C": [100, 150, 200, 250, 300, 350, 400], "Pt in a cycle": [0, 0, 0, 0, 0, -0.065, -1.7], "Al in a cycle": [0, 0, 0, 0, 0, 0, -0.028], "Pt from the precursor alone": [0, 0, 0, 0, 0, -4.1, -4.1], "atoms from Al(CH3)3 alone, in one dose after a long exposure of the clean face": [0, 0.019, 0.56, 1.4, 3.6, 9.8, 28], "where_the_layer_swings_from_cycle_to_cycle_so_that_the_last_ones'_mean_is_given": "450 °C", "at_350_°C_where_the_cycles_give_no_growth": {"left_on_each_nm2": {"Al*": 15, "AlF*": 14, "C2*": 5.0, "F*": 4.0}}}, "optB88-vdW": {"outcomes": {"50 °C": "no growth of Pt, with solid C favoured", "75 to 175 °C": "no growth of Pt, with solid AlF3 favoured", "200 to 250 °C": "no growth of Pt, with solid AlF3 favoured; the co-reactant by itself, from the clean face, goes on depositing its own metal", "275 to 300 °C": "no growth of Pt, with solid C favoured; the co-reactant by itself, from the clean face, goes on depositing its own metal", "325 to 650 °C": "etching, with solid C favoured; the co-reactant by itself, from the clean face, goes on depositing its own metal"}, "°C": [100, 150, 200, 250, 300, 350, 400], "Pt in a cycle": [0, 0, 0, 0, 0, -0.9, -2.5], "Pt from the precursor alone": [0, 0, 0, 0, -4.0, -4.2, -4.2], "atoms from Al(CH3)3 alone, in one dose after a long exposure of the clean face": [0, 0.018, 0.4, 0.88, 1.9, 4.4, 9.4], "where_the_layer_swings_from_cycle_to_cycle_so_that_the_last_ones'_mean_is_given": "325 °C", "at_300_°C_where_the_cycles_give_no_growth": {"left_on_each_nm2": {"C2*": 5.0, "AlF3*": 4.7, "F*": 4.2}}}, "RPBE": {"outcomes": {"50 °C": "no growth of Pt, with solid C favoured", "75 to 100 °C": "no growth of Pt, with solid AlF3 favoured", "125 °C": "etching, with solid AlF3 favoured", "150 to 200 °C": "no growth of Pt, with solid C favoured", "225 °C": "etching, with solid C favoured", "250 to 650 °C": "etching, with solid C favoured; the co-reactant by itself, from the clean face, goes on depositing its own metal"}, "°C": [100, 150, 200, 250, 300, 350, 400], "Pt in a cycle": [0, -0.018, -3.8, -110, -1300, -9700], "Pt from the precursor alone": [0, 0, -0.11, -10, -220, -3400, -47000], "atoms from Al(CH3)3 alone, in one dose after a long exposure of the clean face": [0, 0, 0, 0.36, 0.54, 0.77, 1.1], "still_changing_in_the_last_cycle": "150 °C", "at_200_°C_where_the_cycles_give_no_growth": {"left_on_each_nm2": {"Al(CH3)*": 6.8, "CH2C*": 3.8, "CH*": 0.52, "C*": 0.24}}}, "rev-vdW-DF2, if every adsorbate crowds every other": {"50 to 175 °C": "no growth of Pt, with solid AlF3 favoured", "200 to 250 °C": "no growth of Pt", "275 to 325 °C": "no growth of Pt, with solid AlF3 favoured", "350 °C": "self-limited growth, with solid AlF3 favoured", "375 to 400 °C": "self-limited growth, with solid Pt2Al favoured", "425 °C": "no growth of Pt, with solid Pt3Al favoured", "450 to 650 °C": "etching"}, "rev-vdW-DF2, if a metal atom can join or leave the film with one halogen, as at a kink": {"50 °C": "no growth of Pt, with solid C favoured", "75 to 100 °C": "etching, with solid AlF3 favoured", "125 °C": "etching, with solid C favoured", "150 °C": "etching, with solid AlF3 favoured", "175 to 250 °C": "etching, with solid AlF3 favoured; the co-reactant by itself, from the clean face, goes on depositing its own metal", "275 to 650 °C": "etching, with solid C favoured; the co-reactant by itself, from the clean face, goes on depositing its own metal"}}, "one_simulated_cycle": {"about": "Cycle 5 of rev-vdW-DF2's simulation at 400 °C, on each nm². Only the largest amounts are given.", "doses": [{"dose": "PtF6", "gases_given_off_less_taken_up": {"AlF(g)": 31, "PtF6(g)": -30, "PtF4(g)": 28, "PtF5(g)": 4.0, "Al(CH3)2F(g)": 2.2, "F2(g)": 0.62, "AlF3(g)": 0.53}, "left_after_its_purge": {"AlF3*": 4.2, "C*": 4.0, "C2*": 0.3}}, {"dose": "Al(CH3)3", "gases_given_off_less_taken_up": {"H2(g)": 120, "C2H2(g)": 60, "Al(CH3)3(g)": -44, "Al(CH3)F2(g)": 4.4, "CH4(g)": 1.8, "HF(g)": 0.13, "C2H4(g)": 0.041}, "left_after_its_purge": {"Al*": 15, "Al(CH3)*": 4.5, "C*": 3.9, "AlF*": 3.8, "C2*": 0.17, "CHC*": 0.1}}]}, "simulated_window_up_to_400_°C": {"rev-vdW-DF2": "none", "r²SCAN+rVV10": "none", "optB88-vdW": "none", "RPBE": "none", "agreement": "No functional has one.", "rev-vdW-DF2, if every adsorbate crowds every other": "none", "rev-vdW-DF2, if the steps whose tops weren't found have no barrier": "none", "rev-vdW-DF2, if a metal atom can join or leave the film with one halogen, as at a kink": "none"}}